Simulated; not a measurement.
{"formula": "Au8In2Si", "space_group": "Cm", "property": "electric field gradients and quadrupole couplings", "method": {"name": "r²SCAN", "program": "dft", "known_error": "These runs use's own PAW data, which differ from the ground state's."}, "notes": ["The gradients are for atoms at rest. Vzz is the tensor's principal value of largest size. A coupling is the size of eQVzz/h, for the isotope's tabulated quadrupole moment Q (Stone, IAEA, INDC(NDS)-0833, 2021). A site's number counts its element's sites in the structure's order.", "Spin–orbit coupling is left out, which can move the gradients at and beside Au and In. In our tests it moved some heavy elements' by next to nothing, and Bi's in Bi₂Se₃ by over half."], "caution": "Some of these results are doubtful; see the notes after them.", "structure": {"cell": {"a": 5.699, "b": 15.776, "c": 5.322, "beta": 118.91}, "sites": [["Au", "2a", 0, 0, 0], ["Au", "2a", 0.5011, 0, 0.5047], ["Au", "4b", 0.0979, 0.2667, 0.765], ["Au", "4b", 0.2267, 0.3578, 0.3721], ["Au", "4b", 0.2825, 0.0967, 0.7871], ["In", "4b", 0.1393, 0.1705, 0.226], ["Si", "2a", 0.6499, 0, 0.1244]], "relaxed_in": "r²SCAN", "starting_structure": "a calculated one from the Alexandria database"}, "values": {"sites": {"Au1": {"Vzz_1e21_V_per_m2": -15.5, "asymmetry": 0.73, "Vzz_axis": "along a (towards a neighbouring Si)", "isotope": "197Au", "quadrupole_coupling_size_MHz": 205, "highest_NQR_line_MHz": 111}, "Au2": {"Vzz_1e21_V_per_m2": -8.0, "asymmetry": 0.39, "Vzz_axis": "at 25° to its shortest bond (to Si)", "isotope": "197Au", "quadrupole_coupling_size_MHz": 106, "highest_NQR_line_MHz": 54.3}, "Au3": {"Vzz_1e21_V_per_m2": 9.69, "asymmetry": 0.83, "Vzz_axis": "at 51° to its shortest bond (to In)", "isotope": "197Au", "quadrupole_coupling_size_MHz": 128, "highest_NQR_line_MHz": 71.1}, "Au4": {"Vzz_1e21_V_per_m2": -10.7, "asymmetry": 0.65, "Vzz_axis": "at 20° to its shortest bond (to Si)", "isotope": "197Au", "quadrupole_coupling_size_MHz": 142, "highest_NQR_line_MHz": 75.6}, "Au5": {"Vzz_1e21_V_per_m2": -9.9, "asymmetry": 0.91, "Vzz_axis": "at 50° to its shortest bond (to Si)", "isotope": "197Au", "quadrupole_coupling_size_MHz": 131, "highest_NQR_line_MHz": 74.0}, "In": {"Vzz_1e21_V_per_m2": -6.14, "asymmetry": 0.57, "isotope": "115In", "quadrupole_coupling_size_MHz": 115, "highest_NQR_line_MHz": 18.6}, "Si": {"Vzz_1e21_V_per_m2": 2.05, "asymmetry": 0.85}}}, "ground_state": {"method": "r²SCAN", "program": "dft", "energy_above_hull_meV_per_atom": 44, "magnetic_order": "none"}, "notes_on_the_results": {"notes": ["By Löwdin's projections in the DFT code, Au1's d orbitals hold 9.66 electrons, and dxy + dx²−y² − (dxz + dyz)/2 − dz² is +0.09, with z along the axis of Vzz; Au4's d orbitals hold 9.68 electrons, and dxy + dx²−y² − (dxz + dyz)/2 − dz² is +0.06, with z along the axis of Vzz; Au5's d orbitals hold 9.69 electrons, and dxy + dx²−y² − (dxz + dyz)/2 − dz² is +0.01, with z along the axis of Vzz. These counts move charge from anions to cations, so they compare only between sites with like neighbours, and to about 0.03 electron. A positive imbalance makes Vzz more positive, but uneven p orbitals, which aren't counted, often outweigh it.", "The gradient at Au1, Au2, Au3, Au4 and Au5 is less sure than the known error says. Those of linear gold(I) were 11 to 38% too small, and those of square-planar gold(III) up to 1.9 mm/s off, most of all where the measured one is near zero.", "At In and Si, a coarser mesh of k-points may change the gradient by up to a quarter, or by 0.04 × 10²¹ V/m² where it is small.", "Where the asymmetry is near 1, Vzz's sign and axis say little."]}, "run_times": {"this_property": ["r²SCAN single point with electric field gradients (11 atoms, 980 k-points): 1.9 min on 16 vCPUs (Intel Xeon).", "r²SCAN single point with electric field gradients on a coarser k-mesh as a check (11 atoms, 448 k-points): 2.7 min on 4 vCPUs (Intel Xeon).", "r²SCAN single point (11 atoms, 405 k-points): 62 s on 16 vCPUs (Intel Xeon).", "Together these used 58 vCPU-minutes."]}}